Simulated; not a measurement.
{"formula": "Ba2B10O17", "space_group": "P-1", "property": "an insulator's quasiparticle gap, as photoemission measures it", "method": {"name": "G₀W₀, starting from the crystal as relaxed in r²SCAN", "program": "dft", "settings": {"start": "PBE"}, "as_run": ["G₀W₀ from PBE, by the DFT code, on the structure that r²SCAN relaxed in the DFT code, with the screening's full dependence on frequency and without spin–orbit coupling or phonons."], "by_quantity": ["band gap, least direct gap: G₀W₀ from PBE"], "in_general": "One step of many-body perturbation theory corrects a starting functional's band edges for screened exchange and correlation. Excitons, phonons and spin–orbit coupling, which usually lower absorption edges, are left out. Started from r²SCAN it averaged 0.1 eV above 24 simple solids' measured gaps, and started from HSE06 0.3, scattering by 0.2. From r²SCAN, shallow filled d levels left gaps too narrow, by 1.4 eV in CuCl and 0.5 in ZnO, probably partly because our basis is incomplete. The DFT code calculates the quasiparticle levels. Our own scripts extrapolate them in plane waves and k-points, interpolate the corrections onto the crystal's denser bands, and for heavy atoms may estimate spin–orbit coupling from its effect in r²SCAN.", "caveats": ["One step of GW depends on its start. From PBE it usually leaves gaps too narrow, most with shallow filled d levels, or where it more than doubles PBE's gap."]}, "notes": ["G₀W₀ from PBE, by the DFT code, on the structure that r²SCAN relaxed in the DFT code, with the screening's full dependence on frequency and without spin–orbit coupling or phonons."], "caution": "Some of these results are doubtful; see the notes after them.", "values": {"band_gap_by_G₀W₀_from_PBE_in_eV": 8.77, "least_direct_gap_by_G₀W₀_from_PBE_in_eV": 8.86, "excess_of_the_least_direct_gap_over_the_band_gap_by_G₀W₀_from_PBE_in_eV": 0.09}, "structure": {"cell": {"a": 6.732, "b": 9.926, "c": 10.116, "alpha": 76.09, "beta": 82.74, "gamma": 72.88}, "sites": [["Ba", "2i", 0.2279, 0.4775, 0.2097], ["Ba", "2i", 0.2477, 0.0219, 0.278], ["B", "2i", 0.0142, 0.7686, 0.4742], ["B", "2i", 0.1356, 0.2497, 0.9798], ["B", "2i", 0.2164, 0.7069, 0.8839], ["B", "2i", 0.2365, 0.5045, 0.5308], ["B", "2i", 0.247, 0.1071, 0.6979], ["B", "2i", 0.2698, 0.9905, 0.9532], ["B", "2i", 0.2727, 0.7991, 0.6299], ["B", "2i", 0.3008, 0.3894, 0.7828], ["B", "2i", 0.3577, 0.2436, 0.4765], ["B", "2i", 0.5038, 0.729, 0.0108], ["O", "2i", 0.0509, 0.1337, 0.6602], ["O", "2i", 0.0706, 0.6654, 0.9774], ["O", "2i", 0.1343, 0.0976, 0.0087], ["O", "2i", 0.121, 0.6242, 0.4482], ["O", "2i", 0.1603, 0.3117, 0.8327], ["O", "2i", 0.1564, 0.7767, 0.7538], ["O", "2i", 0.1668, 0.2311, 0.4301], ["O", "2i", 0.1674, 0.8293, 0.5153], ["O", "2i", 0.2491, 0.498, 0.6675], ["O", "2i", 0.2949, 0.2629, 0.0552], ["O", "2i", 0.3216, 0.0087, 0.8155], ["O", "2i", 0.3642, 0.8659, 0.0396], ["O", "2i", 0.3462, 0.3953, 0.4693], ["O", "2i", 0.3976, 0.1577, 0.6145], ["O", "2i", 0.4157, 0.6702, 0.9194], ["O", "2i", 0.4742, 0.8022, 0.6258], ["O", "2i", 0.469, 0.374, 0.8519]], "relaxed_in": "r²SCAN", "starting_structure": "a measured one from the Crystallography Open Database"}, "notes_on_the_results": {"notes": ["Band gap by G₀W₀: 8.77 eV, indirect, from the zone-boundary point k = (0.5, 0, 0) to Γ. The least direct gap is 8.86 eV, at Γ. Here k is in the reciprocal axes of the conventional cell.", "In PBE, G₀W₀'s two edge states lie 5.90 eV apart. With bare exact exchange in place of PBE's exchange and correlation they would lie 16.3 eV apart, so screening takes back 7.5 eV. The quasiparticles' weights Z are 0.80 at the top and 0.86 at the bottom.", "Convergence: 12 k-points, with the screening and the empty bands cut off at 100 eV, give an unconverged 8.08 eV. Extrapolating the mesh, from 4 and 12 points, changes that by −0.01 eV. Extrapolating the basis, by runs with harder PAW files and cutoffs of up to 260 eV on a coarser mesh, and by a remainder that is fitted to higher cutoffs in small cells, changes it by +0.70 eV. An edge lies between the mesh's points, where the correction is interpolated. The numerical error is about ±0.11 eV, mostly from the basis.", "Spin–orbit coupling changes r²SCAN's gap by under 0.02 eV."], "on_the_method": {"caveats": ["An edge lies between the mesh's points, where the correction is interpolated. The numerical error is about ±0.11 eV, mostly from the basis."], "uncertainty_of_the_calculation": {"band gap": "0.11 eV"}}}, "run_times": {"this_calculation": ["G₀W₀@PBE quasiparticle energies with their ground state, 3 runs (58 atoms): from 3.0 min (2 k-points, 1,681 bands, 105 eV screening cutoff) to 21 min (2 k-points, 3,165 bands, 165 eV screening cutoff) on 16 vCPUs, summing to 31 min.", "G₀W₀@PBE quasiparticle energies with their ground state, 2 runs (58 atoms): 17 min (12 k-points, 1,573 bands, 100 eV screening cutoff) and 29 min (2 k-points, 6,111 bands, 260 eV screening cutoff) on 60 vCPUs (AMD EPYC).", "G₀W₀@PBE quasiparticle energies with their ground state (58 atoms, 2 k-points, 1,573 bands, 100 eV screening cutoff): 9.2 min on 4 vCPUs (Intel Xeon).", "r²SCAN single point with band energies (58 atoms, 18 k-points, bands at 5 k-points): 10 s on 16 vCPUs (AMD EPYC).", "r²SCAN+SOC single point with band energies (58 atoms, 18 k-points, with a search for the band edges over many further k-points): 56 s on 16 vCPUs (AMD EPYC).", "Together these used 55 vCPU-hours."]}}